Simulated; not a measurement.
{"formula": "AgZnPS4", "space_group": "I-4", "property": "effective masses", "method": {"name": "r²SCAN without spin–orbit coupling or phonons, as the bare bands' conductivity masses, averaged over each edge's carriers at 300 K", "program": "The DFT code and BoltzTraP2 26.3.1", "known_error": "In our tests against HSE06 with spin–orbit coupling, r²SCAN's mean masses were 8% off for the electrons of 12 semiconductors and 13% off for the holes of nine, which were mostly too light."}, "notes": ["A carrier's mass is the harmonic mean over directions.", "The distance to the next band is the least at one k-point, among the states within 0.1 eV of the edge.", "Coordinates of k are in the reciprocal axes of the conventional cell.", "The remaining notes are on the crystal's structure and ground state.", "r²SCAN puts Cu's and Ag's filled d levels too high, so such a compound's gap is typically 0.6 to 1.1 eV too narrow, and can close."], "caution": "Some of these results are doubtful; see the notes after them.", "structure": {"cell": {"a": 5.797, "c": 9.269}, "sites": [["Ag", "2a", 0, 0, 0], ["Zn", "2b", 0, 0, 0.5], ["P", "2c", 0, 0.5, 0.25], ["S", "8g", 0.2026, 0.2693, 0.3611]], "relaxed_in": "r²SCAN", "starting_structure": "a calculated one from the Open Quantum Materials Database"}, "values": {"electron_mass_mₑ": 2.1, "electron_masses_by_direction_mₑ": {"in the ab plane": 1.9, "along c": 3.0}, "electron_density_of_states_mass_mₑ": 4.5, "effective_density_of_conduction_states_at_300_K_per_cm3": 2.4e+20, "conduction_bottom_at": "zone-boundary point k = (0.5, 0.5, 0.5)", "distance_to_the_next_conduction_band_eV": 0.5, "hole_mass_mₑ": 1.1, "hole_masses_by_direction_mₑ": {"in the ab plane": 1.4, "along c": 0.86}, "hole_density_of_states_mass_mₑ": 2.1, "effective_density_of_valence_states_at_300_K_per_cm3": 7.8e+19, "valence_top_at": "zone-boundary point k = (0.5, 0.5, 0)", "distance_to_the_next_valence_band_eV": 0.33}, "ground_state": {"method": "r²SCAN", "program": "dft", "energy_above_hull_meV_per_atom": 0, "magnetic_order": "none"}, "notes_on_the_results": {"notes": ["HSE06 puts the conduction bottom at Γ, so the electrons' masses may differ from these."]}, "run_times": {"this_property": ["r²SCAN single point with band energies, 2 runs (7 atoms, 4×4×4 k-mesh): 10 s (bands at 48 k-points) and 11 s (bands at 43 k-points) on 4 vCPUs (AMD EPYC).", "r²SCAN single point with band energies, 4 runs (7 atoms, 4×4×4 k-mesh): from 9 s (bands at 320 k-points) to 14 s (bands at 262 k-points) on 16 vCPUs (AMD EPYC), summing to 46 s.", "BoltzTraP2, band interpolation and Boltzmann transport (7 atoms, 3 bands, 601 irreducible k-points): 21 s on 4 vCPUs (AMD EPYC).", "Together these used 15 vCPU-minutes."]}}